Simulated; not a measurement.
{"formula": "YAuGe", "space_group": "P6_3mc", "property": "surface energy and work function", "of": {"face": "(1 0 -1 2)", "terminations": ["Au, with Ge at 0.40 Å and 2 Y at 0.62 Å beneath it as cut", "Ge, with Au at 0.40 Å and 2 Y at 0.66 Å beneath it as cut"]}, "method": {"name": "r²SCAN on a slab", "program": "dft", "known_error": "In our r²SCAN tests, work functions were 0.2 eV too low on average and up to 0.7 (37 faces of 16 crystals), and five elements' mean surface energies within 21% of measurement; compounds' are untested."}, "notes": ["The surface stress is rough: in our test on one face of a metal, it went from 0.8 to 1.9 N/m with the mesh and the thickness.", "The slab's two sides differ, so its energy and stress are their means, and any pair of numbers is in the order of the terminations.", "The slab is bare and stoichiometric. A learned potential (PET-OMat) chose its cut and starting positions, from which r²SCAN relaxed it, with its middle held. A reconstruction may have been missed, and no other thickness was tried.", "The values leave out spin–orbit coupling."], "caution": "The crystal's structure or ground state is in some doubt; see the notes after the results.", "values": {"mean_surface_energy_J_per_m2": 1.14, "work_function_eV": [3.7, 4.06], "mean_tensile_surface_stress_averaged_over_directions_N_per_m": 1.1, "outer_atoms_move_out_from_slab_middle_A": [{"Au": -0.38}, {"Ge": -0.14}]}, "structure": {"cell": {"a": 4.422, "c": 7.414}, "sites": [["Y", "2a", 0, 0, 0], ["Au", "2b", "1/3", "2/3", 0.2163], ["Ge", "2b", "1/3", "2/3", 0.7914]], "relaxed_in": "r²SCAN", "starting_structure": "a measured one from the Crystallography Open Database", "slab": {"atoms": 30, "thickness_A": 13.3, "surface_cell": {"a": 4.42, "b": 10.66, "gamma": 90.0}}}, "ground_state": {"method": "r²SCAN", "program": "dft", "energy_above_hull_meV_per_atom": 0, "magnetic_order": "none"}, "notes_on_the_results": {"notes": ["The cut breaks 12.7 Y–Au (3.01 to 3.31 Å), 12.7 Y–Ge (2.99 to 3.34 Å) and 4.2 Au–Ge (2.61 Å) bonds per nm², besides 4.2 Au–Ge (3.15 Å) contacts, for the two new faces together.", "Another cut of this face gives 1.19 J/m², as the mean of its two sides.", "The remaining notes are on the crystal's structure and ground state.", "Learned potentials relaxed some other structures of this formula and put them higher, and DFT didn't calculate them, so one may still be lower.", "Spin–orbit coupling takes the ground state's density of states at the Fermi level from 0.13 to 0.10 per eV per atom."]}, "run_times": {"this_property": ["The learned potential PET-OMat, first guess at the structure, which DFT may not use (6 atoms): 6 s on 4 vCPUs (AMD EPYC).", "The learned potential PET-OMat, screening and relaxations of candidate slabs, 3 runs (at most 112 atoms): from 30 s (1 face) to 3.1 min (12 faces) on 16 vCPUs (Intel Xeon), summing to 4.1 min.", "r²SCAN relaxation in a fixed cell, 6 runs (cell with vacuum): from 16 s (12 atoms, 81 k-points, 4 steps) to 5.1 min (60 atoms, 20 k-points, 6 steps) on 16 vCPUs (AMD EPYC), summing to 11 min.", "r²SCAN single point, 7 runs: from 30 s (12 atoms, 936 k-points) to 4.6 min (60 atoms, 42 k-points, cell with vacuum) on 16 vCPUs (AMD EPYC), summing to 12 min.", "r²SCAN single point, 4 runs: from 22 s (6 atoms, 1,521 k-points) to 3.1 min (6 atoms, 1,950 k-points) on 4 vCPUs (AMD EPYC), summing to 6.3 min.", "Together these used 7.7 vCPU-hours.", "These runs were for 6 cuts of its faces together."]}}